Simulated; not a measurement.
{"formula": "ScCr2B6", "space_group": "P6/mmm", "property": "optical response and colour of a metal", "method": {"name": "r²SCAN", "program": "dft", "known_error": "In our tests on 21 metals, its reflectance near 633 nm missed the measured one by 4 percentage points in the median, but by 19 to 28 in copper, TiN and AuAl₂, and in an earlier test by 38 in VN."}, "notes": ["The spectrum is that of independent particles, without local fields or spin–orbit coupling. The free electrons' damping isn't calculated, but taken as 0.1 eV. The transitions between bands are smeared by 0.1 eV, and their lifetimes, which would smooth peaks and dips, are left out.", "A reflectance is a flat surface's at normal incidence, and the colour is that of its mirror reflection in daylight. They and ε are means over polarisations. The film is free-standing and has that mean ε, and the sunlight is AM1.5G. The sphere is far smaller than the wavelength, and a value for a range is a mean over photon energy.", "These are the figures of the magnetic order that is given, and can change much with that order. The plasma energy and colour can be far off if the moments are false.", "The lowest plasmon is taken as the first energy at which ε₁ rises through zero with an ε₂ under 2, or under 5 if that zero is sharp. The strongest peak of energy loss can lie far higher. Over 8 eV ε₁ often grazes zero, so the plasmon can be many eV wide, and another zero could have counted. Its energy hasn't been tested against measurement.", "The remaining notes are on the crystal's structure and ground state.", "r²SCAN puts the magnetic metals Cr, Fe and Co too low in energy beside many of their compounds, so one that has been made can seem unstable, most of all where that element is among its competing phases.", "r²SCAN can give a metal moments that are too large, or that the real one lacks, and can choose the wrong order."], "structure": {"cell": {"a": 5.203, "c": 3.234}, "sites": [["Sc", "1a", 0, 0, 0], ["Cr", "2c", "1/3", "2/3", 0], ["B", "6k", 0.3386, 0, 0.5]], "relaxed_in": "r²SCAN", "starting_structure": "a calculated one from the Alexandria database"}, "values": {"unscreened_plasma_energy_of_free_electrons_eV": 3.05, "least_unscreened_plasma_energy_over_polarisations_eV": 2.9, "polarisation_of_plasmon_and_onset": "none, as they are those of the mean ε", "lowest_plasmon_eV": 22.65, "interband_onset_eV": null, "reflectance_percent": {"450 nm": 48, "550 nm": 51, "633 nm": 50, "650 nm": 51}, "permittivity_at_633_nm": {"ε1": 4.3, "ε2": 19}, "interband_ε2": {"0.5 eV": 39, "0.75 eV": 36, "1 eV": 29, "1.25 eV": 30, "1.5 eV": 27, "2 eV": 19, "3 eV": 11, "5 eV": 9.9}, "colour_CIELAB": {"L*": 76, "a*": -2, "b*": 3, "C*": 3}, "sunlight_absorbed_by_an_opaque_piece_percent": 47, "daylight_through_a_10_nm_film_percent": 23, "width_of_hyperbolic_range_eV": 0.0, "absorption_of_a_small_sphere_in_water_um2_per_um3": {"400 to 700 nm": 15, "700 to 1350 nm": 4.7}, "mean_interband_ε2_from_800_to_2500_nm": 32}, "ground_state": {"method": "r²SCAN", "program": "dft", "energy_above_hull_meV_per_atom": 52, "magnetic_order": "ferromagnetic"}, "notes_on_the_results": {"notes": ["The free electrons' plasma energy is 3.05 eV (3.1 across c and 2.9 along c). The mean ε₁ first rises through zero at 0.54 eV, but with an ε₂ of 44 that is too damped to count as a plasmon. The lowest zero that is sharp, or has little loss, is the plasmon at 22.65 eV.", "The mean ε₂ of the transitions between bands is already over 1 at 0.3 eV, the lowest energy that is looked at, so no onset is given. A clear window, in which it stays under 1 just above the plasmon, is looked for only where the plasmon lies under 5 eV.", "At 633 nm, depending on the polarisation, it reflects 49% across c and 53% along c, a contrast of 4 points.", "The absorption of a small sphere of it in water has no strong, clear peak between 0.5 and 5 eV, but rises to 37 μm² per μm³ by 5 eV. The sphere's plasmon needs ε₁ near −3.5 and a small ε₂.", "From 5.44 eV to 8 eV, the highest that is looked at, ε₁ is negative for one polarisation and positive for another, and that is the widest of several such stretches. But to count as hyperbolic it has to be larger in size than ε₂ in both, and no such range is 0.05 eV wide. Within that stretch it comes nearest at 5.73 eV, where ε is 2.0 + 8.2i across c and −3.1 + 12i along c."]}, "run_times": {"this_property": ["r²SCAN single point with independent-particle optics (9 atoms, 1,500 k-points, 75 bands, k·p interpolation between the k-points, spin-polarised): 75 s on 4 vCPUs (AMD EPYC)."]}}